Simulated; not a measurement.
{"material": "amorphous Hf₇₄Ti₁₄La₁₂ oxide", "nominal_atomic_percent": {"Hf": 25.17, "La": 4.08, "O": 65.99, "Ti": 4.76}, "how_its_cells_were_made": "The learned potential PET-MAD-S 1.6 cooled 6 melts of about 100 atoms (starting temperature 4200 to 4400 K) at 92 to 97 K/ps, with its pressure corrected to DFT's, to 45% of their starting temperature, and then to 300 K in a few ps. VASP, in r²SCAN+rVV10 without spin, then relaxed each glass's atoms and volume at 0 K. Springs kept the hot anions from pairing. So fast a quench leaves more disorder than a real glass has, and the composition may really crystallise or unmix.", "cell": "Number 6 of 6. One cell's values scatter about the glass's.", "atoms_in_the_cell": {"Hf": 25, "La": 4, "O": 66, "Ti": 5}, "structure": {"method": "A learned potential's quench, last relaxed in r²SCAN+rVV10 by our DFT code.", "cubic_cell_side_angstrom": 10.814, "positions_angstrom": {"Hf": [[6.65, 3.66, 2.84], [9.65, 7.66, 6.59], [1.92, 6.99, 4.16], [0.26, 10.03, 4.47], [10.29, 2.79, 8.56], [4.56, 6.42, 2.46], [0.67, 5.15, 1.71], [3.3, 3.34, 2.52], [7.9, 1.52, 10.53], [8.09, 6.4, 1.16], [8.57, 2.41, 5.22], [3.85, 6.23, 7.56], [0.81, 2.39, 4.44], [6.15, 0.59, 4.12], [9.08, 5.51, 4.13], [8.95, 10.69, 7.27], [5.6, 9.34, 1.56], [5.89, 4.47, 10.35], [5.4, 9.16, 7.11], [0.85, 4.99, 6.81], [7.48, 8.42, 4.2], [1.69, 8.78, 7.29], [3.29, 8.9, 10.22], [4.84, 1.44, 0.64], [5.94, 1.82, 7.69]], "La": [[2.44, 1.22, 7.57], [7.5, 5.19, 7.23], [0.78, 1.23, 0.88], [0.09, 6.79, 9.71]], "O": [[2.57, 7.46, 8.98], [10.37, 9.2, 7.73], [4.13, 3.75, 0.51], [7.5, 0.83, 6.06], [8.68, 7.07, 8.3], [6.74, 2.9, 0.7], [5.06, 5.11, 6.33], [5.24, 8.83, 9.28], [5.13, 2.19, 2.64], [1.51, 9.68, 0.41], [6.18, 5.38, 1.45], [2.4, 4.83, 8.13], [9.13, 9.34, 5.37], [0.23, 5.92, 3.53], [4.9, 4.52, 3.56], [9.59, 2.61, 10.4], [4.82, 0.21, 7.26], [1.01, 0.77, 3.33], [1.62, 10.42, 6.01], [10.11, 1.03, 5.25], [3.8, 7.38, 3.94], [6.13, 9.51, 5.24], [7.54, 4.23, 4.79], [10.02, 3.54, 4.28], [8.82, 3.07, 7.12], [1.13, 3.26, 2.42], [1.22, 7.06, 1.15], [7.95, 6.92, 5.44], [2.41, 5.83, 5.79], [7.44, 9.25, 7.87], [6.63, 0.23, 0.7], [7.6, 1.89, 3.45], [5.91, 7.07, 7.76], [7.26, 8.39, 0.44], [7.14, 6.08, 10.02], [7.66, 0.96, 8.66], [2.85, 2.94, 4.52], [0.65, 8.12, 5.4], [2.43, 10.04, 8.7], [4.88, 10.44, 3.02], [2.93, 1.72, 1.32], [9.82, 5.56, 0.6], [9.73, 8.25, 0.59], [1.62, 4.86, 10.74], [3.64, 8.18, 6.74], [4.95, 1.81, 9.5], [10.58, 4.75, 8.51], [6.12, 7.69, 2.86], [4.1, 2.86, 7.18], [4.21, 10.37, 0.41], [0.91, 2.97, 6.5], [2.68, 5.39, 2.52], [8.37, 4.71, 2.4], [1.62, 2.52, 9.45], [1.5, 8.81, 3.22], [7.45, 9.97, 2.85], [4.4, 5.26, 9.31], [9.89, 5.61, 6.03], [5.67, 2.3, 5.36], [4.23, 7.8, 0.97], [6.67, 3.56, 8.7], [8.7, 7.23, 2.95], [10.47, 0.89, 8.07], [9.28, 0.19, 0.36], [10.06, 9.76, 2.57], [0.63, 6.98, 7.48]], "Ti": [[4.39, 3.61, 5.54], [6.94, 7.87, 9.17], [8.66, 9.63, 1.31], [2.79, 4.02, 9.77], [0.6, 8.68, 1.6]]}}, "density": {"method": "The volume that VASP's r²SCAN+rVV10 gave after the learned potential's quench.", "known_error": "It was 4% from the measured density (root mean square) in 45 oxide glasses and dense films.", "g_per_cm3": 8.29}, "thermal_conductivity": {"method": "Calculated by the harmonic theory of Allen and Feldman, in r²SCAN+rVV10 without spin, by our plane-wave PAW DFT code. That relaxed the cell's atoms again at its volume, to 0.003 eV/Å, and found its force constants by perturbation theory, at 500 eV and Γ. They were interpolated to 4×4×4 wavevectors, with the long-ranged forces of the Born charges. A mode's diffusivity sums its couplings to the others by the heat flux, and we gave that sum's delta function a Gaussian's standard deviation of 1.1 meV, which is four spacings of the lower half of the modes. The modes have Bose–Einstein statistics, and the structure is frozen at every temperature. Anharmonicity, the long free paths of sound waves, any electrons' heat and a film's interfaces are left out.", "known_error": "It usually reads low, and it failed its check on films. For about 55 bulk oxide glasses at room temperature, it gave a median 0.8 of the measured value, and 0.65 to 1.1 for eight in ten. About a quarter of those were measured as diffusivities, which we multiplied by our own heat capacities. For 19 oxide and nitride films the median was 0.8 too, but that range was 0.5 to 1.6, and it predicted the changes between one laboratory's films no better than assuming none. In–Zn and In–Ga–Zn oxides read 0.45 to 0.75, and no oxide of Hf or Zr could be checked. Other temperatures are nearly unchecked, and the cold values can be much lower still, as Si₃N₄'s was at 100 K.", "at_300_k_w_per_m_k": 0.849, "along_x_y_and_z_at_300_k_w_per_m_k": [0.821, 0.89, 0.837], "by_temperature_w_per_m_k": {"100 K": 0.412, "150 K": 0.574, "200 K": 0.696, "250 K": 0.785, "300 K": 0.849, "400 K": 0.929, "500 K": 0.973, "600 K": 1.0}}, "dielectric_response": {"method": "Perturbation theory in r²SCAN+rVV10 by our DFT code, on a shifted 2×2×2 mesh, with the ions' part from the harmonic modes at Γ. One soft mode can dominate that part in a cell.", "known_error": "These weren't themselves checked against measurements. In 356 oxide cells both constants were a median 2% above those of a method in VASP, whose static constant erred by about 25% against measured oxides. That one was 1.6 to 1.8 times too high for five of nine films with much La or Zr, and only 0.4 to 0.6 of the four highest measured constants, those of Nb₂O₅, SrTa₂O₆, LaLuO₃ and a bismuth borate.", "electronic_dielectric_constant": 4.5, "static_dielectric_constant": 26.3, "mean_born_charges_e": {"Hf": 5.08, "La": 4.39, "O": -2.54, "Ti": 4.65}}, "run_times": ["r²SCAN+rVV10 relaxation, perturbation theory with a field and Allen–Feldman sums in our DFT code (100 atoms): 881 s on 16 vCPUs (AMD EPYC)."]}